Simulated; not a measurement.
{"formula": "RbZn2(HPO4)(PO4)", "space_group": "P-1", "property": "point defect", "of": {"defect": "Al on Zn's site", "site": ["Zn", "2i", 0.1144, 0.1166, 0.7734]}, "method": {"name": "r²SCAN supercell at one k-point, searched from several starting structures in PBEsol, corrected for its size, and set against HSE06's band edges", "program": "VASP 6.6.1, with our DFT code for the band edges and the permittivity, and pydefect 0.10.1 for the correction"}, "notes": ["The remaining notes are on the crystal's structure and ground state.", "The gap in r²SCAN is typically 20 to 30% too narrow, by our tests."], "caution": "Some of these results are doubtful; see the notes after them.", "structure": {"cell": {"a": 5.237, "b": 8.87, "c": 9.76, "alpha": 75.36, "beta": 77.3, "gamma": 73.74}, "sites": [["Rb", "2i", 0.2079, 0.2064, 0.3213], ["Zn", "2i", 0.1144, 0.1166, 0.7734], ["Zn", "2i", 0.3094, 0.3887, 0.8883], ["H", "2i", 0.44, 0.5797, 0.5963], ["P", "2i", 0.17, 0.7443, 0.9506], ["P", "2i", 0.3876, 0.7471, 0.3862], ["O", "2i", 0.0282, 0.2686, 0.9021], ["O", "2i", 0.0706, 0.9046, 0.8528], ["O", "2i", 0.0849, 0.7971, 0.3863], ["O", "2i", 0.1475, 0.6116, 0.8823], ["O", "2i", 0.4285, 0.6951, 0.5493], ["O", "2i", 0.4557, 0.7265, 0.9757], ["O", "2i", 0.4732, 0.3983, 0.6844], ["O", "2i", 0.4834, 0.1119, 0.6801]], "relaxed_in": "r²SCAN", "starting_structure": "a measured one from the Crystallography Open Database"}, "values": {"host_band_gap_eV": 5.96, "stable_charges": null, "transition_levels": [{"charges": "+1/0", "above_valence_band_eV": null, "below_conduction_band_eV": null}, {"charges": "0/-1", "above_valence_band_eV": null, "below_conduction_band_eV": null}], "formation_energy_with_fermi_level_at_valence_band_top_eV": {"+1": -2.51, "0": null, "-1": 7.82}, "formation_energy_with_fermi_level_in_mid_gap_eV": 0.47, "growth_for_these_energies": {"favours_the_defect": "most", "chemical_potentials_from_elements_at_0_K_eV": {"Al": -5.88, "Zn": -1.77}, "in_equilibrium_with": ["H₂ gas at 1000 K and 1 bar", "solid RbZn₄(PO₄)₃ (structure by analogy)", "solid AlPO₄·2H₂O from the Materials Project", "solid RbAlP₂O₇ (structure by analogy)", "solid RbZnPO₄ from the Materials Project"]}, "unpaired_electrons": {"+1": 0, "0": 1, "-1": 0}}, "ground_state": {"method": "r²SCAN", "program": "our DFT code", "energy_above_hull_meV_per_atom": 0, "magnetic_order": "none"}, "notes_on_the_results": {"notes": ["Charges from +1 to −1 were calculated, in a supercell of 84 atoms whose images lie 11.4 Å apart. There, at one mean-value k-point, away from Γ, VASP relaxed 13 defect structures with PBEsol, and then, with r²SCAN, the best at each charge that the defect held. A relaxation stops, often at its first step in the second functional, once it is predicted to gain under 4 meV more in the first or 8 meV in the second, and that gain is counted. One that runs out of steps may have up to 50 meV left. The size correction (after Kumagai and Oba) uses a static permittivity of 5.0 to 5.9 by axis. Of two sites it is on the one that is lowest at a charge of +1, by 0.17 eV in PBEsol. Its other charges were started only there, and on another site its levels may differ.", "Aligned by the mean electrostatic potential, HSE06's valence-band top lies 0.91 eV below r²SCAN's, and its conduction-band bottom 0.40 eV above r²SCAN's, whose gap is 4.65 eV with the supercell's settings. Unless it is said below, a deep level stays put while those edges move, so its depth changes by that edge's shift.", "The charges' crossing (+1/−1) lies 5.17 eV above the valence-band top.", "At a charge of +1, it has 4 O at 1.73 to 1.76 Å, where Zn had 4 O at 1.90 to 1.97 Å. At a charge of −1, it has 4 O at 1.86 to 1.91 Å, where Zn had 4 O at 1.90 to 1.97 Å, and lies 0.5 Å off the site, and one O atom has moved 1.5 Å off its site. At a charge of 0 the defect has the localised electron. 49% of its orbital is on one Zn, with 32% in all on four O nearby. The Zn's 4 bonds to O, of 1.90 to 2.20 Å, lengthen by between 0.09 and 0.81 Å. The Zn moves 0.25 Å relative to those neighbours.", "The following capture's numbers are only for information, and aren't settled, since the energy of one of its two charges isn't. At a charge of 0 the defect can capture a hole from the valence-band top, which frees 4.86 eV. The atoms then move, by 8.0 amu^½ Å in mass-weighted distance, and give 2.80 eV to phonons, so the emission peaks at 2.06 eV. Of that relaxation, 0.47 eV is the correction for the cell's size, mostly for the ions' polarisation beyond it. The motion and its forces are only those within the cell. By the forces that set off that motion, the phonons' mean energy is 55 meV, and so the Huang–Rhys factor is 51. That makes the band 0.92 eV wide at half its height in the cold, and 1.04 eV at 300 K. The two states' parabolas cross 0.38 eV up, which is the classical barrier to capture without light. Any error in HSE06's gap passes into these energies.", "At a charge of 0 the electron is loosely trapped. In our tests such ones came out up to 1.1 eV deeper than in HSE06, so that charge's energy and levels aren't settled.", "These numbers aren't settled, and are only for information. The charges that came out stable are +1, 0 and −1. With the Fermi level at the valence-band top, the formation energy came out at 2.35 eV at a charge of 0. A localised carrier's energy is from an orbital of the distorted cell without it, and moves with its band edge from r²SCAN to HSE06. Counted from the valence-band top, the runs put the level (+1/0) at 4.86 eV and the level (0/−1) at 5.48 eV.", "H₂ and O₂ are taken as no richer than at 1000 K and 1 bar, and all else is at 0 K. With the Fermi level less than 2.51 eV above the valence-band top its energy is below zero, so it would form until it had pushed the Fermi level back.", "Only the nearest neighbours are listed, so longer bonds may be left out. HSE06 often makes so wide a gap too narrow, by a few tenths of an eV or, in the widest, by over 2 eV, so levels may lie further from one edge or both than is given, and one just inside the true gap may be missed. The edges' error also passes into the formation energies of charged states, and of those with a shallow or localised carrier."], "on_the_method": {"known_error": "Twenty donors' levels were 0.15 eV from measured ones on average, but the seven deeper than 0.1 eV were 0.4 off and the worst 1.4; formation energies were 0.5 eV off for Schottky and Frenkel pairs, nearly all in halides, and a like calculation of neutral oxygen vacancies was 0.8 eV off."}}, "run_times": {"this_property": ["Our DFT code, r²SCAN single point (28 atoms, 24 k-points): 17 s on 4 vCPUs (AMD EPYC).", "Our DFT code, HSE06 single point with band energies (28 atoms, 18 k-points, bands at 1 k-point): 3.2 min on 16 vCPUs (AMD EPYC).", "Our DFT code, r²SCAN single point with band energies (28 atoms, 56 k-points, bands at 4 k-points): 9 s on 16 vCPUs (AMD EPYC).", "Our DFT code, r²SCAN DFPT Γ-point phonons, permittivity and Born charges with their ground state (28 atoms, 24 k-points, further k-points of its own for the field's response): 86 s on 16 vCPUs (AMD EPYC).", "pydefect, finite-size charge corrections, 15 runs: 2 to 4 s each on 4 vCPUs (AMD EPYC), summing to 39 s.", "Its runs, timed or not, include those on the perfect crystal, and any on an element, but not those behind its hull of competing phases."]}}